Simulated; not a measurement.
{"material": "Be(0001) on PtCoO₂(01−12) (delafossite structure)", "family": "metal films on ceramics with which they would react", "design": {"metal": "Be(0001)", "substrate": "PtCoO2(01-12)"}, "interface": "Be(0001) on PtCoO₂(01−12) (delafossite structure)", "metal_structure": "hcp", "model": "A clean film on a clean face, at 0 K. It is strained to a common cell with at least six of its atoms to a layer, and never to a smaller one or a multiple of that, even where the two lattices match, so it usually meets the face at many different sites. The work of adhesion is the work to part them, or twice the metal's surface energy if that is less. The contact angle follows from it by the Young–Dupré equation.", "method": "r²SCAN+rVV10 with PAW at 450 eV, in the DFT code. The learned potential PET-MAD searched for the face's reconstruction and the film's placing, and DFT relaxed the lowest that it found, with the ceramic's lower half held and the film's outer layers rigid. There is no dipole correction. Each material's crystal and surface energy, and an insulator's band edges, were calculated once beforehand, and aren't among this design's timed runs.", "check_against_measurements": {"summary": "This method failed its check. On 45 pairs that would react, changes in the work of adhesion were 1.3 J/m² from those of liquid drops, mostly read at second hand, where 0.45 was allowed and predicting none gives 0.94. Under half of the large changes had the right sign. The drops' works were divided by 0.78, for temperature. A real drop lies on the products of its reaction, while this film lies on the unreacted crystal. The angle was not scored, and the height and any barrier are unchecked.", "properties": {}}, "known_limit": "There is no Hubbard U, and no spin unless the metal is a magnet, so the oxide's metal ions at the cut face may be poorly described.", "caution": "Some of these results are doubtful; see the notes after them.", "work_of_adhesion_J_per_m2": 2.88, "work_to_part_J_per_m2": 2.88, "work_to_part_before_sides_relax_J_per_m2": 3.52, "work_to_part_by_PET_MAD_J_per_m2": 2.36, "given_back_as_sides_relax_J_per_m2": {"film": 0.19, "ceramic": 0.45}, "contact_angle_degrees": 64, "metal_surface_energy_J_per_m2": 1.99, "ceramic_surface_energy_mean_of_both_faces_J_per_m2": 1.89, "first_layer_above_highest_ceramic_atom_angstrom": 1.36, "first_layer_to_nearest_ceramic_atom": {"Be–O": {"least_angstrom": 1.57, "mean_angstrom": 2.38, "film_atoms": 15, "film_atoms_near_the_least": 5, "near_means_within_angstrom": 0.35}, "Be–Co": {"least_angstrom": 2.21, "mean_angstrom": 2.76, "film_atoms": 15, "film_atoms_near_the_least": 10, "near_means_within_angstrom": 0.35}, "Be–Pt": {"least_angstrom": 2.24, "mean_angstrom": 2.81, "film_atoms": 15, "film_atoms_near_the_least": 5, "near_means_within_angstrom": 0.35}}, "in_the_top_angstrom_of_a_cell_of_the_bare_face": "1 O, 1 Co and 1 Pt", "area_angstrom2": 69.0, "film_principal_strains": [0.0456, -0.0048], "angle_as_laid_between_film_shortest_in_plane_bond_and_face_shortest_repeat_degrees": 0.0, "k_mesh": [3, 3, 1], "crystals": ["PtCoO₂ is indexed in R-3m, with a = 2.811 Å, c = 17.763 Å, as DFT relaxed it. It started from the Materials Project's entry mp-19210, which PET-MAD relaxed first."], "structure_relaxed_by_PET_MAD": {"cell_angstrom": [[5.623, 6.14, 0.0], [-5.623, 6.14, 0.0], [0.0, 0.0, 26.004]], "elements": ["O", "O", "O", "O", "Co", "Co", "Co", "Co", "Pt", "Pt", "Pt", "Pt", "O", "O", "O", "O", "O", "O", "O", "O", "Co", "Co", "Co", "Co", "Pt", "Pt", "Pt", "Pt", "O", "O", "O", "O", "O", "O", "O", "O", "Co", "Co", "Co", "Co", "Pt", "Pt", "Pt", "Pt", "O", "O", "O", "O", "O", "O", "O", "O", "Co", "Co", "Co", "Co", "Pt", "Pt", "Pt", "Pt", "O", "O", "O", "O", "Be", "Be", "Be", "Be", "Be", "Be", "Be", "Be", "Be", "Be", "Be", "Be", "Be", "Be", "Be", "Be", "Be", "Be", "Be", "Be", "Be", "Be", "Be", "Be", "Be", "Be", "Be", "Be", "Be", "Be", "Be", "Be", "Be", "Be", "Be", "Be", "Be", "Be", "Be", "Be", "Be", "Be", "Be", "Be", "Be", "Be", "Be", "Be", "Be", "Be", "Be", "Be", "Be", "Be", "Be", "Be", "Be", "Be", "Be", "Be"], "positions_angstrom": [[2.811, 3.188, 5.5], [-0.001, 3.188, 5.5], [-0.001, 9.327, 5.5], [-2.812, 3.188, 5.5], [-1.407, 10.397, 6.016], [1.405, 4.258, 6.016], [1.405, 10.397, 6.016], [-1.407, 4.258, 6.016], [-2.812, 7.451, 6.072], [-0.001, 1.312, 6.072], [-0.001, 7.451, 6.072], [2.811, 7.451, 6.072], [2.811, 5.479, 6.495], [-0.001, 5.479, 6.495], [-0.001, 11.619, 6.495], [-2.812, 5.479, 6.495], [-1.406, 9.992, 7.828], [1.406, 3.852, 7.828], [1.406, 9.992, 7.828], [-1.406, 3.852, 7.828], [2.811, 5.004, 8.325], [-0.0, 5.004, 8.325], [-0.0, 11.143, 8.325], [-2.811, 5.004, 8.325], [-1.405, 8.072, 8.358], [1.406, 1.933, 8.358], [1.406, 8.072, 8.358], [-1.405, 1.933, 8.358], [-1.406, 6.148, 8.867], [-4.217, 6.148, 8.867], [1.406, 6.148, 8.867], [4.217, 6.148, 8.867], [2.807, 4.506, 10.161], [0.001, 4.504, 10.157], [0.001, 10.648, 10.169], [-2.804, 4.506, 10.162], [4.208, 5.647, 10.698], [1.402, 5.65, 10.696], [-4.207, 5.647, 10.698], [-1.4, 5.65, 10.696], [-2.812, 8.705, 10.674], [0.0, 2.562, 10.655], [0.001, 8.714, 10.697], [2.813, 8.706, 10.675], [-2.796, 6.791, 11.23], [0.0, 0.642, 11.206], [0.001, 6.796, 11.236], [2.798, 6.792, 11.23], [4.189, 5.143, 12.535], [1.397, 5.119, 12.523], [-4.186, 5.143, 12.535], [-1.392, 5.12, 12.524], [-2.778, 6.236, 13.142], [0.001, 0.126, 13.083], [0.003, 6.174, 13.143], [2.78, 6.235, 13.145], [-1.414, 9.369, 13.072], [1.4, 3.193, 13.019], [1.416, 9.37, 13.073], [-1.397, 3.194, 13.021], [-1.34, 7.433, 13.771], [-4.207, 7.406, 13.537], [1.342, 7.434, 13.774], [4.207, 7.406, 13.539], [2.28, 11.487, 15.228], [3.413, 13.437, 15.155], [4.55, 15.799, 15.273], [3.267, 9.494, 15.13], [4.497, 11.375, 15.069], [5.626, 13.575, 14.928], [1.084, 9.662, 15.274], [4.495, 7.334, 15.091], [5.629, 9.448, 15.048], [6.76, 11.376, 15.067], [2.22, 7.303, 15.155], [0.006, 11.541, 15.277], [6.761, 7.328, 15.09], [7.99, 9.494, 15.125], [8.979, 11.486, 15.224], [2.285, 10.2, 16.96], [3.425, 12.228, 16.953], [4.518, 14.298, 16.925], [3.357, 8.129, 16.881], [4.522, 10.179, 16.917], [5.628, 12.274, 16.888], [6.736, 14.299, 16.925], [4.474, 6.097, 16.945], [5.628, 8.126, 16.852], [6.736, 10.179, 16.918], [7.832, 12.229, 16.952], [0.004, 10.221, 16.986], [1.16, 12.236, 16.946], [2.276, 14.268, 16.877], [8.97, 10.2, 16.96], [2.252, 11.528, 18.719], [3.377, 13.574, 18.719], [4.501, 15.621, 18.719], [3.377, 9.481, 18.719], [4.501, 11.528, 18.719], [5.626, 13.574, 18.719], [1.128, 9.481, 18.719], [4.501, 7.435, 18.719], [5.626, 9.481, 18.719], [6.75, 11.528, 18.719], [2.252, 7.435, 18.719], [0.003, 11.528, 18.719], [6.75, 7.435, 18.719], [7.875, 9.481, 18.719], [9.0, 11.528, 18.719], [2.252, 10.163, 20.504], [3.377, 12.21, 20.504], [4.501, 14.256, 20.504], [3.377, 8.117, 20.504], [4.501, 10.163, 20.504], [5.626, 12.21, 20.504], [6.75, 14.256, 20.504], [4.501, 6.07, 20.504], [5.626, 8.117, 20.504], [6.75, 10.163, 20.504], [7.875, 12.21, 20.504], [0.003, 10.163, 20.504], [1.128, 12.21, 20.504], [2.252, 14.256, 20.504], [9.0, 10.163, 20.504]]}, "structure_relaxed_by_DFT": {"cell_angstrom": [[5.623, 6.14, 0.0], [-5.623, 6.14, 0.0], [0.0, 0.0, 26.004]], "elements": ["O", "O", "O", "O", "Co", "Co", "Co", "Co", "Pt", "Pt", "Pt", "Pt", "O", "O", "O", "O", "O", "O", "O", "O", "Co", "Co", "Co", "Co", "Pt", "Pt", "Pt", "Pt", "O", "O", "O", "O", "O", "O", "O", "O", "Co", "Co", "Co", "Co", "Pt", "Pt", "Pt", "Pt", "O", "O", "O", "O", "O", "O", "O", "O", "Co", "Co", "Co", "Co", "Pt", "Pt", "Pt", "Pt", "O", "O", "O", "O", "Be", "Be", "Be", "Be", "Be", "Be", "Be", "Be", "Be", "Be", "Be", "Be", "Be", "Be", "Be", "Be", "Be", "Be", "Be", "Be", "Be", "Be", "Be", "Be", "Be", "Be", "Be", "Be", "Be", "Be", "Be", "Be", "Be", "Be", "Be", "Be", "Be", "Be", "Be", "Be", "Be", "Be", "Be", "Be", "Be", "Be", "Be", "Be", "Be", "Be", "Be", "Be", "Be", "Be", "Be", "Be", "Be", "Be", "Be", "Be"], "positions_angstrom": [[2.811, 3.188, 5.5], [-0.001, 3.188, 5.5], [-0.001, 9.327, 5.5], [-2.812, 3.188, 5.5], [-1.407, 10.397, 6.016], [1.405, 4.258, 6.016], [1.405, 10.397, 6.016], [-1.407, 4.258, 6.016], [-2.812, 7.451, 6.072], [-0.001, 1.312, 6.072], [-0.001, 7.451, 6.072], [2.811, 7.451, 6.072], [2.811, 5.479, 6.495], [-0.001, 5.479, 6.495], [-0.001, 11.619, 6.495], [-2.812, 5.479, 6.495], [-1.406, 9.992, 7.828], [1.406, 3.852, 7.828], [1.406, 9.992, 7.828], [-1.406, 3.852, 7.828], [2.811, 5.004, 8.325], [0.0, 5.004, 8.325], [0.0, 11.143, 8.325], [-2.811, 5.004, 8.325], [-1.405, 8.072, 8.358], [1.406, 1.933, 8.358], [1.406, 8.072, 8.358], [-1.405, 1.933, 8.358], [-1.406, 6.148, 8.867], [-4.217, 6.148, 8.867], [1.406, 6.148, 8.867], [4.217, 6.148, 8.867], [2.806, 4.502, 10.163], [0.0, 4.502, 10.161], [0.0, 10.642, 10.168], [-2.805, 4.502, 10.163], [4.209, 5.649, 10.697], [1.402, 5.653, 10.697], [-4.209, 5.649, 10.697], [-1.401, 5.653, 10.697], [-2.812, 8.704, 10.672], [0.0, 2.56, 10.656], [0.0, 8.709, 10.69], [2.812, 8.704, 10.673], [-2.801, 6.794, 11.218], [0.0, 0.646, 11.195], [0.0, 6.798, 11.231], [2.802, 6.794, 11.218], [4.193, 5.139, 12.525], [1.401, 5.124, 12.522], [-4.192, 5.139, 12.524], [-1.4, 5.125, 12.522], [-2.786, 6.227, 13.151], [0.0, 0.104, 13.099], [0.0, 6.16, 13.158], [2.787, 6.226, 13.152], [-1.403, 9.361, 13.068], [1.408, 3.193, 13.009], [1.404, 9.361, 13.068], [-1.408, 3.194, 13.01], [-1.342, 7.433, 13.78], [-4.214, 7.404, 13.537], [1.344, 7.433, 13.781], [4.214, 7.404, 13.538], [2.279, 11.52, 15.232], [3.414, 13.468, 15.159], [4.547, 15.834, 15.259], [3.27, 9.539, 15.11], [4.512, 11.415, 15.107], [5.624, 13.614, 14.935], [1.079, 9.695, 15.259], [4.488, 7.364, 15.08], [5.624, 9.483, 15.033], [6.736, 11.415, 15.106], [2.212, 7.329, 15.16], [0.002, 11.578, 15.279], [6.76, 7.363, 15.08], [7.979, 9.54, 15.108], [8.971, 11.519, 15.231], [2.29, 10.221, 16.953], [3.432, 12.259, 16.956], [4.516, 14.325, 16.918], [3.35, 8.161, 16.867], [4.52, 10.193, 16.903], [5.624, 12.296, 16.899], [6.732, 14.326, 16.918], [4.459, 6.138, 16.946], [5.625, 8.146, 16.835], [6.729, 10.189, 16.902], [7.814, 12.256, 16.954], [0.002, 10.258, 16.979], [1.168, 12.278, 16.946], [2.276, 14.3, 16.857], [8.957, 10.217, 16.953], [2.251, 11.548, 18.707], [3.376, 13.595, 18.707], [4.5, 15.641, 18.707], [3.376, 9.502, 18.707], [4.5, 11.548, 18.707], [5.625, 13.595, 18.707], [1.126, 9.502, 18.707], [4.5, 7.455, 18.707], [5.625, 9.502, 18.707], [6.749, 11.548, 18.707], [2.251, 7.455, 18.707], [0.002, 11.548, 18.707], [6.749, 7.455, 18.707], [7.874, 9.502, 18.707], [8.998, 11.548, 18.707], [2.251, 10.184, 20.492], [3.376, 12.231, 20.492], [4.5, 14.277, 20.492], [3.376, 8.138, 20.492], [4.5, 10.184, 20.492], [5.625, 12.231, 20.492], [6.749, 14.277, 20.492], [4.5, 6.091, 20.492], [5.625, 8.138, 20.492], [6.749, 10.184, 20.492], [7.874, 12.231, 20.492], [0.002, 10.184, 20.492], [1.126, 12.231, 20.492], [2.251, 14.277, 20.492], [8.998, 10.184, 20.492]]}, "notes_on_the_results": {"warnings": ["The ceramic's top, from which the height is taken, is at its highest O, and 0.23 Å above the bare face's. Of the atoms in its outer 1 Å, 2 of 4 O have risen by 0.23 Å and 3 of 4 Co have risen by 0.13 Å. The rest have kept their heights within 0.1 Å.", "By PET-MAD's energies of known phases, these two would react, by 1.20 eV an atom. This is their contact before any new phase has grown."]}, "run_times": ["search of a film's placings with PET-MAD (124 atoms): 81 s on 16 vCPUs (Intel Xeon).", "r²SCAN+rVV10 relaxation of a slab, 5 runs (60 to 124 atoms): 39 to 628 s each on 16 vCPUs (AMD EPYC, Intel Xeon)."]}